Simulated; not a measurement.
{"formula": "Sr4Au3Sn", "space_group": "Pmm2", "property": "relaxed structure and formation energy", "method": {"name": "r²SCAN", "program": "dft", "known_error": "On alloys and other crystals with few anions or none in our tests, it missed measured formation enthalpies by 0.05 eV per atom and volumes by 1.5% on average. Its competing phases and elements may have used any of our builds. Put on one zero, their energies agreed within 0.13 meV per atom in nine of ten, but about one magnetic run in fifty ended in another state."}, "notes": ["A learned potential took the relaxation's first steps, and DFT finished it. No distortion of lower symmetry was looked for, except any that an order of spins or orbitals brings, so the crystal may be unstable against one.", "The values with spin–orbit coupling rest on a further run, with no atom moved. All the others leave it out.", "The hull is built from a list of measured and predicted phases of these elements, in the same method. Most of those were relaxed by a learned potential and then loosely by DFT, which in a few left the potential's cell as it was.", "In our tests the cohesive energies of 22 transition metals missed by 0.4 eV per atom on average, and a compound carries its elements' errors in proportion.", "The states at the Fermi level are averaged over about 0.1 eV.", "A label such as Sr1 counts that element's sites, in the structure's order.", "The formation energy is relative to fcc Sr (ferromagnetic in r²SCAN, unlike the real metal; the moments lower that metal by about 8 meV per Sr atom), fcc Au and grey Sn.", "Our list of phases has no other structure of this formula, so none was compared.", "r²SCAN puts grey tin, the reference for Sn, about 0.1 eV per atom too far below white tin, the metal (against the real difference in Mehl et al., arXiv:2010.07168). So a metal's formation energy can be about 0.1 eV too high for each Sn atom, as our fit to measured intermetallics also finds, with a wide scatter. That changes its energy above the hull only where elemental Sn is a competing phase."], "values": {"formation_energy_eV_per_atom": -0.763, "energy_above_hull_meV_per_atom": 52, "cohesive_energy_eV_per_atom": 3.35, "band_gap_eV": 0.0, "states_at_fermi_level_per_eV_per_atom": 0.65, "unenhanced_sommerfeld_coefficient_mJ_per_K2_per_mol_of_atoms": 1.54, "density_g_per_cm3": 7.14, "volume_Å3_per_atom": 30.83, "magnetic_order": "none", "formation_energy_with_spin_orbit_eV_per_atom": -0.763, "band_gap_with_spin_orbit_eV": 0.0, "states_at_fermi_level_with_spin_orbit_per_eV_per_atom": 0.66, "dimensions_of_bonding": 3, "is_polar": true, "nearest_neighbours_Å": {"Au–Au": 2.96, "Au–Sn": 3.02, "Sr–Au": 3.28, "Sr–Sn": 3.33}, "neighbours": {"Sr1": "4 Sn at 3.33 Å, 3 Au (2 at 3.39 and 1 at 3.40 Å) and 6 Sr (2 at 4.17 and 4 at 4.19 Å)", "Sr2": "5 Au (1 at 3.31 and 4 at 3.33 Å), 2 Sn at 3.39 Å and 6 Sr (4 at 4.11 and 2 at 4.17 Å)", "Sr3": "7 Au (2 at 3.31, 1 at 3.32 and 4 at 3.33 Å) and 6 Sr (2 at 4.03 and 4 at 4.11 Å)", "Sr4": "6 Au (2 at 3.28 and 4 at 3.32 Å), 1 Sn at 3.46 Å and 6 Sr (2 at 4.03 and 4 at 4.19 Å)", "Au1 and Au2": "2 Au at 2.96 Å (109° apart) and 7 Sr at 3.28 to 3.40 Å", "Au3": "2 Sn at 3.02 Å (106° apart) and 7 Sr (1 at 3.32, 4 at 3.33 and 2 at 3.39 Å)", "Sn": "2 Au at 3.02 Å (106° apart) and 7 Sr (4 at 3.33, 2 at 3.39 and 1 at 3.46 Å)"}, "lowest_mixture_of_other_formulas": [{"formula": "SrAu", "space_group": "P2_1/m", "share_of_atoms": 0.75, "formation_energy_eV_per_atom": -0.822, "structure_is_from": "the Materials Project"}, {"formula": "SrSn", "space_group": "Cmcm", "share_of_atoms": 0.25, "formation_energy_eV_per_atom": -0.795, "structure_is_from": "the Materials Project"}], "energy_above_that_mixture_meV_per_atom": 52}, "structure": {"cell": {"a": 4.331, "b": 4.812, "c": 11.834}, "sites": [["Sr", "1a", 0, 0, 0], ["Sr", "1b", 0, 0.5, 0.2873], ["Sr", "1c", 0.5, 0, 0.5014], ["Sr", "1d", 0.5, 0.5, 0.7747], ["Au", "1a", 0, 0, 0.7126], ["Au", "1b", 0, 0.5, 0.567], ["Au", "1c", 0.5, 0, 0.2208], ["Sn", "1d", 0.5, 0.5, 0.0669]], "relaxed_in": "r²SCAN", "before_relaxation": {"source": "a calculated one from the Alexandria database", "space_group": "Pmm2", "cell": {"a": 4.43, "b": 4.781, "c": 11.872}, "sites": [["Sr", "1a", 0, 0, 0], ["Sr", "1b", 0, 0.5, 0.286], ["Sr", "1c", 0.5, 0, 0.5008], ["Sr", "1d", 0.5, 0.5, 0.7757], ["Au", "1a", 0, 0, 0.715], ["Au", "1b", 0, 0.5, 0.5649], ["Au", "1c", 0.5, 0, 0.2206], ["Sn", "1d", 0.5, 0.5, 0.0665]]}}, "notes_on_the_results": {"notes": ["No lower state came from starting with parallel spins."]}, "run_times": {"relaxation_and_ground_state": ["The learned potential PET-MAD, first guess at the structure, which DFT may not use (8 atoms): 9 s on 4 vCPUs (AMD EPYC).", "r²SCAN single point, 5 runs (8 atoms): from 17 s (128 k-points, light settings) to 40 s (336 k-points) on 4 vCPUs (AMD EPYC), summing to 2.4 min.", "r²SCAN relaxation, 2 runs (8 atoms, 5 steps): 15 s (180 k-points) and 25 s (336 k-points) on 16 vCPUs (AMD EPYC).", "r²SCAN single point with band energies (8 atoms, 192 k-points, bands at 177 k-points): 14 s on 16 vCPUs (AMD EPYC).", "r²SCAN single point with density of states (8 atoms, 108 k-points, 864-point k-mesh for the density of states): 20 s on 16 vCPUs (AMD EPYC).", "r²SCAN+SOC single point with density of states (8 atoms, 108 k-points, 864-point k-mesh for the density of states): 57 s on 16 vCPUs (AMD EPYC).", "Together these used 45 vCPU-minutes."]}}